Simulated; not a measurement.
{"material": "amorphous SiO₂/largely crystalline HfO₂ with an oxide layer of 75% Zr and 25% Ti", "family": "dipole layers between amorphous silica and largely crystalline hafnia", "design": {"dopant": "Zr", "codopant": "Ti", "share": 25}, "added_cations_1e14_per_cm2": {"Ti": 1.81, "Zr": 5.44}, "method": "Learned potentials made this structure. NEP89 quenched the two films, and PET-MAD relaxed them, and then, with every mass set to 25 u, melted the middle of the stack at 5000 K, held it at 3200 K for 4.5 ps, cooled it to 1400 K in 9 ps and then to 100 K, and relaxed it. r²SCAN at 500 eV (PAW, Γ point, dipole correction) then relaxed it for up to 12 steps, towards 0.12 eV/Å. Atoms tagged 0 stayed where the potentials put them, and those tagged 2 moved as one body. The undoped stacks' and crystalline oxides' values were calculated beforehand in the DFT code, with the same PAW files. A threshold shift is the vacuum step of a blank, which is the same stack with a layer of HfO₂, less this stack's.", "check_against_measurements": "This method missed its check: for six elements, differences between mean shifts were 0.32 V off, where 0.25 was allowed and predicting no change gives 0.44. That supports a large change's direction, and not its size. The other quantities are unchecked. Measured with Ti alone, in other stacks: about +0.25 V for 1 nm of its oxide (Maeng et al., Applied Physics Letters 96, 082905, 2010). No measured shift was compared for Zr.", "limits": "There is no silicon channel, gate metal or fixed charge, and the layer was put at the interface by hand. The potentials have no explicit long-range electrostatics. PET-MAD's energies favour large dipoles more than r²SCAN's do, so it probably exaggerates differences between layers. The slab's free faces can set its gap. The melt's height is fixed by an assumed volume for each oxide, which the added thickness mostly repeats.", "note": "This is one small glass. Its step scatters from glass to glass by 0.6 to 1.2 V, depending on the layer, so only the mean of many is a prediction. A state's shares are as the DFT code divides it among the atoms, and another division would give other shares.", "zero_of_the_shifts": "The blank only adds HfO₂ to HfO₂, which should shift nothing, yet its vacuum step lies 0.26 ± 0.05 V from that of the stack with no layer, for an unknown cause. So the zero of these shifts is unsure by about that much, and those from the blank were mostly more negative than the measured ones. This layer's mean shift is negative from the blank and positive from the stack with no layer, so the calculation doesn't show which way it moves a threshold.", "threshold_shift_of_all_cells_V": {"mean": -0.047, "standard_error": 0.061, "cells": 127, "mean_from_the_stack_with_no_layer": 0.218}, "r2SCAN": {"vacuum_step_hafnia_less_silica_eV": -0.759, "slab_gap_eV": 2.925, "highest_filled_state_shares": {"Si": 0.0, "O": 0.95, "Hf": 0.05, "Ti": 0.0, "Zr": 0.0}, "lowest_empty_state_shares": {"Si": 0.0, "O": 0.21, "Hf": 0.02, "Ti": 0.73, "Zr": 0.03}, "threshold_shift_V": -0.488, "largest_force_left_eV_per_angstrom": 0.079, "dopants": {"Ti": {"effective_coordination_number": 4.49, "oxygen_bond_angstrom": 1.909, "share_of_its_oxygens_on_Si": 0.22, "share_of_its_oxygens_on_Hf": 0.56}, "Zr": {"effective_coordination_number": 4.85, "oxygen_bond_angstrom": 2.056, "share_of_its_oxygens_on_Si": 0.5, "share_of_its_oxygens_on_Hf": 0.27}}, "Si_O_Si_bridges": 41, "oxygens_on_one_Si": 14, "O_O_bonds": 0}, "structure_from_the_learned_potentials": {"cell_angstrom": [10.5, 10.5, 29.0], "elements": "Si O O O O O O Si O Si O O Si O Si Si O O O O O O O Si O Si Si Si O Si O O Si O Si O O O Si Si O O O O O O Si Si O O O O O O Si Si O O O O O Si Si O O O O Si O Si O Si Hf O O Hf O O Hf Hf Hf O O Hf O O Hf O O O O O O Hf Hf O O Hf O O O O O O O O Hf O O Hf O O Hf Hf O O Hf O O O O O O Hf O Hf O O O Hf O O O Hf Hf Hf Hf O O O O O Hf Hf Ti O Zr O O Zr O Zr O O O O Ti Zr O O O Zr O Zr O O O O", "tags": "111010101010111010011001010101100011111010010110000111001101001101000001211112221112221121212212111211121112221221221211222121111212212121212222111111111111111111111111", "positions_angstrom": [[7.575, 6.529, 12.874], [0.586, 9.865, 12.406], [1.937, 4.112, 20.034], [4.388, 4.452, 6.149], [4.276, 7.607, 10.357], [7.135, 4.186, 6.082], [5.046, 2.876, 11.4], [8.097, 5.47, 6.458], [0.216, 3.921, 14.399], [2.338, 1.19, 5.894], [6.48, 1.435, 9.882], [5.652, 2.505, 7.527], [5.779, 7.613, 9.69], [6.812, 6.379, 10.027], [8.446, 8.397, 15.203], [0.326, 8.301, 8.519], [8.699, 10.082, 11.35], [5.387, 7.601, 8.127], [7.51, 8.94, 7.06], [4.36, 4.577, 14.272], [0.278, 4.278, 11.509], [2.685, 3.723, 7.862], [7.8, 0.941, 7.651], [0.836, 2.848, 11.031], [9.202, 10.196, 5.505], [6.649, 2.644, 10.99], [0.176, 9.542, 5.836], [6.024, 9.778, 16.336], [9.549, 5.746, 5.757], [3.706, 1.942, 11.294], [9.427, 1.077, 13.591], [5.148, 8.707, 5.865], [6.307, 1.23, 8.298], [0.181, 9.492, 7.451], [2.651, 7.62, 10.626], [8.308, 7.512, 11.794], [9.493, 8.325, 9.501], [10.332, 1.666, 11.34], [7.308, 5.084, 9.194], [5.132, 10.328, 6.122], [8.149, 5.022, 13.023], [1.743, 5.409, 5.922], [5.978, 4.854, 8.363], [4.825, 2.687, 17.599], [0.517, 6.892, 7.729], [3.352, 1.745, 9.7], [1.143, 5.591, 11.915], [0.481, 6.482, 6.155], [0.49, 7.967, 5.369], [2.345, 2.781, 5.436], [3.814, 0.568, 5.576], [6.799, 8.834, 10.079], [1.683, 8.43, 9.553], [2.312, 2.744, 11.827], [2.765, 4.144, 6.291], [6.256, 7.944, 6.797], [7.464, 3.848, 10.209], [2.295, 5.244, 13.042], [8.501, 5.274, 8.033], [7.526, 2.377, 12.297], [6.557, 0.323, 5.459], [7.849, 10.387, 6.39], [8.343, 8.656, 10.647], [2.684, 7.947, 12.287], [1.267, 0.123, 5.264], [0.981, 2.779, 9.444], [5.297, 0.058, 7.747], [2.272, 2.344, 8.607], [1.971, 1.234, 7.477], [5.749, 4.013, 6.973], [7.004, 6.656, 6.178], [9.841, 0.372, 12.167], [9.983, 2.342, 23.301], [2.247, 2.298, 18.086], [7.252, 4.032, 20.026], [0.992, 5.965, 19.503], [1.816, 0.475, 20.055], [3.585, 4.09, 23.727], [2.142, 7.589, 22.205], [4.733, 5.839, 23.293], [0.371, 5.075, 16.056], [6.467, 0.336, 17.495], [7.33, 5.855, 18.142], [9.981, 5.841, 23.309], [5.983, 5.84, 21.708], [6.025, 0.588, 23.675], [1.016, 2.271, 19.538], [0.256, 7.628, 18.306], [8.833, 7.592, 23.736], [4.662, 7.322, 19.169], [8.836, 0.598, 23.735], [9.337, 1.6, 16.017], [8.834, 4.09, 23.731], [4.732, 9.336, 23.299], [2.791, 9.332, 19.469], [0.732, 9.334, 21.724], [3.745, 0.69, 12.325], [8.648, 7.432, 18.508], [8.312, 9.447, 18.61], [0.776, 4.092, 23.674], [7.024, 0.75, 20.013], [4.69, 4.168, 19.629], [0.855, 7.037, 15.498], [3.26, 9.338, 21.911], [2.091, 7.579, 20.167], [7.448, 2.647, 17.913], [4.034, 7.099, 17.165], [8.512, 2.342, 21.912], [0.776, 0.591, 23.674], [7.398, 7.591, 22.202], [9.47, 5.846, 19.512], [3.585, 7.589, 23.726], [9.984, 9.34, 23.311], [5.908, 5.827, 19.604], [8.511, 9.343, 21.924], [3.257, 5.839, 21.91], [8.733, 4.228, 18.29], [0.739, 2.34, 21.718], [0.35, 4.429, 18.037], [4.48, 10.252, 19.396], [0.731, 5.844, 21.722], [3.264, 2.338, 21.917], [6.026, 4.096, 23.674], [6.02, 2.492, 19.346], [3.585, 0.587, 23.73], [6.282, 9.446, 19.373], [4.784, 5.214, 17.019], [2.496, 5.97, 18.025], [3.955, 7.287, 15.128], [7.399, 0.592, 22.207], [5.715, 8.471, 17.263], [8.51, 5.842, 21.921], [6.025, 7.586, 23.67], [8.558, 0.835, 17.754], [7.396, 4.092, 22.202], [3.237, 4.007, 18.129], [4.732, 2.339, 23.306], [2.285, 4.174, 16.069], [5.986, 2.346, 21.723], [10.482, 10.138, 16.938], [0.775, 7.591, 23.683], [5.986, 9.335, 21.717], [2.147, 4.089, 22.201], [2.148, 0.588, 22.203], [10.492, 0.537, 15.137], [1.513, 1.516, 14.549], [3.3, 0.36, 14.3], [1.811, 9.533, 14.988], [8.97, 7.726, 16.556], [2.345, 3.474, 14.249], [7.383, 9.586, 15.459], [0.939, 8.272, 13.557], [9.753, 9.137, 14.551], [3.938, 2.191, 14.84], [9.662, 2.083, 18.912], [5.946, 6.562, 12.718], [0.809, 8.492, 16.775], [5.286, 3.504, 15.777], [2.558, 8.711, 17.54], [7.009, 3.104, 15.024], [7.855, 7.244, 14.301], [8.546, 3.245, 13.845], [8.968, 4.66, 16.355], [4.128, 6.374, 13.456], [4.814, 10.154, 15.36], [7.177, 7.616, 20.049], [2.01, 6.106, 10.625], [0.209, 6.706, 12.562]]}, "structure_after_r2SCAN": {"cell_angstrom": [10.5, 10.5, 29.0], "elements": "Si O O O O O O Si O Si O O Si O Si Si O O O O O O O Si O Si Si Si O Si O O Si O Si O O O Si Si O O O O O O Si Si O O O O O O Si Si O O O O O Si Si O O O O Si O Si O Si Hf O O Hf O O Hf Hf Hf O O Hf O O Hf O O O O O O Hf Hf O O Hf O O O O O O O O Hf O O Hf O O Hf Hf O O Hf O O O O O O Hf O Hf O O O Hf O O O Hf Hf Hf Hf O O O O O Hf Hf Ti O Zr O O Zr O Zr O O O O Ti Zr O O O Zr O Zr O O O O", "tags": "111010101010111010011001010101100011111010010110000111001101001101000001211112221112221121212212111211121112221221221211222121111212212121212222111111111111111111111111", "positions_angstrom": [[7.463, 6.672, 12.835], [0.568, 10.073, 12.273], [1.749, 4.435, 19.818], [4.388, 4.452, 6.149], [4.295, 7.708, 10.336], [7.135, 4.186, 6.082], [4.996, 2.998, 11.331], [8.097, 5.47, 6.458], [0.134, 4.114, 14.244], [2.338, 1.19, 5.894], [6.458, 1.483, 9.881], [5.652, 2.505, 7.527], [5.795, 7.659, 9.679], [6.827, 6.425, 10.0], [8.337, 8.62, 15.046], [0.326, 8.301, 8.519], [8.681, 10.201, 11.218], [5.387, 7.601, 8.127], [7.51, 8.94, 7.06], [4.245, 4.767, 14.203], [0.248, 4.46, 11.317], [2.685, 3.723, 7.862], [7.8, 0.941, 7.651], [0.774, 2.991, 10.949], [9.202, 10.196, 5.505], [6.607, 2.716, 10.976], [0.176, 9.542, 5.836], [5.936, 10.024, 16.159], [9.549, 5.746, 5.757], [3.659, 2.069, 11.253], [9.311, 1.185, 13.48], [5.148, 8.707, 5.865], [6.307, 1.23, 8.298], [0.181, 9.492, 7.451], [2.67, 7.736, 10.546], [8.253, 7.65, 11.79], [9.501, 8.324, 9.5], [10.205, 1.889, 11.313], [7.308, 5.112, 9.187], [5.132, 10.328, 6.122], [8.082, 5.2, 13.055], [1.743, 5.409, 5.922], [5.978, 4.854, 8.363], [4.598, 2.94, 17.516], [0.517, 6.892, 7.729], [3.348, 1.763, 9.68], [1.112, 5.751, 11.759], [0.481, 6.482, 6.155], [0.49, 7.967, 5.369], [2.345, 2.781, 5.436], [3.814, 0.568, 5.576], [6.803, 8.899, 10.01], [1.693, 8.53, 9.485], [2.256, 2.888, 11.738], [2.765, 4.144, 6.291], [6.256, 7.944, 6.797], [7.466, 3.884, 10.2], [2.22, 5.407, 12.92], [8.501, 5.274, 8.033], [7.435, 2.495, 12.313], [6.557, 0.323, 5.459], [7.849, 10.387, 6.39], [8.336, 8.736, 10.6], [2.645, 8.096, 12.185], [1.267, 0.123, 5.264], [0.947, 2.774, 9.381], [5.297, 0.058, 7.747], [2.272, 2.344, 8.607], [1.971, 1.234, 7.477], [5.749, 4.013, 6.973], [7.004, 6.656, 6.178], [9.78, 0.528, 12.054], [9.799, 2.682, 23.086], [2.012, 2.627, 17.878], [7.092, 4.368, 19.814], [0.814, 6.302, 19.313], [1.631, 0.829, 19.84], [3.401, 4.431, 23.513], [1.959, 7.929, 21.991], [4.55, 6.179, 23.079], [0.212, 5.31, 15.861], [6.275, 0.652, 17.276], [7.191, 6.176, 17.91], [9.797, 6.181, 23.094], [5.799, 6.18, 21.494], [5.841, 0.929, 23.46], [0.789, 2.6, 19.328], [0.097, 7.999, 18.181], [8.649, 7.932, 23.521], [4.499, 7.623, 18.984], [8.653, 0.938, 23.521], [9.207, 1.922, 15.799], [8.65, 4.43, 23.516], [4.548, 9.677, 23.084], [2.58, 9.667, 19.267], [0.549, 9.674, 21.509], [3.681, 0.823, 12.274], [8.49, 7.755, 18.329], [8.13, 9.773, 18.378], [0.592, 4.433, 23.459], [6.836, 1.071, 19.804], [4.514, 4.486, 19.492], [0.745, 7.256, 15.322], [3.077, 9.678, 21.697], [1.934, 7.9, 19.962], [7.222, 2.976, 17.695], [3.876, 7.382, 17.002], [8.328, 2.682, 21.697], [0.593, 0.931, 23.459], [7.214, 7.931, 21.987], [9.302, 6.159, 19.307], [3.401, 7.929, 23.512], [9.8, 9.681, 23.096], [5.744, 6.133, 19.382], [8.327, 9.683, 21.71], [3.073, 6.18, 21.696], [8.531, 4.538, 18.056], [0.556, 2.68, 21.504], [0.139, 4.741, 17.839], [4.291, 10.526, 19.169], [0.547, 6.184, 21.507], [3.08, 2.678, 21.702], [5.842, 4.436, 23.459], [5.837, 2.816, 19.196], [3.402, 0.927, 23.515], [6.1, 9.754, 19.179], [4.645, 5.497, 16.928], [2.313, 6.277, 17.837], [3.823, 7.516, 14.964], [7.215, 0.932, 21.993], [5.61, 8.733, 17.092], [8.326, 6.182, 21.706], [5.841, 7.926, 23.455], [8.344, 1.153, 17.508], [7.212, 4.433, 21.987], [3.046, 4.314, 17.991], [4.548, 2.68, 23.092], [2.132, 4.466, 15.939], [5.802, 2.686, 21.509], [10.308, 10.392, 16.729], [0.591, 7.932, 23.469], [5.802, 9.676, 21.502], [1.963, 4.429, 21.986], [1.964, 0.928, 21.988], [10.385, 0.772, 14.983], [1.393, 1.73, 14.436], [3.186, 0.555, 14.216], [1.683, 9.737, 14.852], [8.906, 7.927, 16.375], [2.246, 3.681, 14.161], [7.37, 9.879, 15.382], [0.872, 8.446, 13.404], [9.649, 9.278, 14.344], [3.798, 2.386, 14.796], [9.446, 2.395, 18.671], [5.856, 6.653, 12.565], [0.65, 8.743, 16.587], [5.163, 3.711, 15.712], [2.398, 8.995, 17.352], [6.825, 3.2, 14.925], [7.57, 7.501, 14.233], [8.442, 3.384, 13.88], [8.797, 4.827, 16.08], [4.042, 6.546, 13.334], [4.755, 10.315, 15.13], [7.01, 7.93, 19.839], [2.05, 6.22, 10.504], [0.184, 6.901, 12.351]]}, "run_times": ["melt and quench of 2 cells with the learned potential PET-MAD, 64 runs (168 atoms): 2,771 to 4,837 s each on 4 vCPUs (AMD EPYC, Intel Xeon).", "r²SCAN relaxation, 128 runs (168 atoms): 106 to 725 s each on 16 vCPUs (AMD EPYC, Intel Xeon).", "HSE06 single point, 4 runs (168 atoms): 511 to 561 s each on 16 vCPUs (AMD EPYC)."]}